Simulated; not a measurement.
{"formula": "RuIr3O8", "space_group": "Immm", "property": "surface energy and work function", "of": {"face": "(0 0 1)", "termination": "2 O, with RuIr3O4 at 1.22 Å beneath it as cut"}, "method": {"name": "r²SCAN on a slab", "program": "dft", "known_error": "In our r²SCAN tests on four faces of Fe and Ni, work functions were 0.25 to 1.0 eV too low, and Fe's mean surface energy matched measurement; other magnets' are untested."}, "notes": ["Those differ slightly, which adds to the error of any difference between the runs, and can by itself fail a check.", "The slab was started in the crystal's magnetic order, and no other was tried at the face.", "The surface stress is rough: in our test on one face of a metal, it went from 0.8 to 1.9 N/m with the mesh and the thickness.", "The moments are sizes, for each element's outermost atoms, however deep those lie. Each is within a sphere whose radius is about 0.4 of its atom's shortest bond, so a change in that bond at the face changes the value by that alone.", "The cut breaks 5.0 Ir–O (1.96 Å) and 5.0 Ru–O (1.95 Å) bonds per nm², for the two new faces together.", "The slab is bare and stoichiometric. A learned potential (PET-OMat) chose its cut and starting positions, from which r²SCAN relaxed it. A reconstruction may have been missed, and no other thickness was tried.", "The values leave out spin–orbit coupling.", "The remaining notes are on the crystal's structure and ground state.", "Without a U, r²SCAN can turn an insulating oxide or halide with moments into a metal.", "The magnetic orders were compared without spin–orbit coupling, which is strong on Ru, and can change which is lowest.", "r²SCAN can give a metal moments that are too large, or that the real one lacks, and can choose the wrong order."], "values": {"surface_energy_J_per_m2": 1.65, "work_function_eV": 5.97, "tensile_surface_stress_averaged_over_directions_N_per_m": 1.2, "outer_atoms_move_out_from_slab_middle_A": {"O": 0.0}, "moment_within_spheres_of_topmost_atoms_μB": {"Ru": 0.48}, "their_moment_within_spheres_in_the_crystal_μB": {"Ru": 0.49}}, "structure": {"cell": {"a": 6.301, "b": 6.342, "c": 6.346}, "sites": [["Ru", "2a", 0, 0, 0], ["Ir", "2b", 0, 0.5, 0.5], ["Ir", "4f", 0.2509, 0.5, 0], ["O", "4i", 0, 0, 0.3077], ["O", "4j", 0.5, 0, 0.3081], ["O", "8n", 0.2493, 0.1918, 0]], "relaxed_in": "r²SCAN", "starting_structure": "an ordered model of a disordered alloy, made by putting other elements into a structure from the Materials Project or the Crystallography Open Database and relaxing it with the learned potential PET-OMat", "slab": {"atoms": 48, "thickness_A": 12.7, "surface_cell": {"a": 6.3, "b": 6.34, "gamma": 90.0}}}, "ground_state": {"method": "r²SCAN", "program": "dft", "energy_above_hull_meV_per_atom": 0, "magnetic_order": "ferromagnetic"}, "run_times": {"this_property": ["The learned potential PET-OMat, first guess at the structure, which DFT may not use (12 atoms): 9 s on 4 vCPUs (AMD EPYC).", "The learned potential PET-OMat, screening and relaxations of candidate slabs, 3 runs (at most 96 atoms): from 2.6 min (1 face) to 7.9 min (13 faces) on 16 vCPUs (AMD EPYC), summing to 13 min.", "r²SCAN relaxation in a fixed cell, 2 runs (spin-polarised, cell with vacuum): 7.0 min (36 atoms, 49 k-points, 6 steps) and 10 min (48 atoms, 36 k-points, 5 steps) on 16 vCPUs (AMD EPYC).", "r²SCAN single point, 5 runs (spin-polarised): from 40 s (12 atoms, 1,500 k-points) to 5.0 min (72 atoms, 60 k-points, cell with vacuum) on 16 vCPUs (AMD EPYC), summing to 12 min.", "r²SCAN single point (12 atoms, 1,701 k-points, spin-polarised): 7 s on one H100 GPU.", "r²SCAN single point (12 atoms, 1,500 k-points, spin-polarised): 2.5 min on 4 vCPUs (Intel Xeon Platinum 8375C).", "r²SCAN relaxation in a fixed cell, 4 runs (spin-polarised, cell with vacuum): from 2.3 min (36 atoms, 49 k-points, 6 steps) to 4.2 min (72 atoms, 28 k-points, 6 steps) on 16 vCPUs (AMD EPYC), summing to 13 min.", "r²SCAN single point (36 atoms, 100 k-points, spin-polarised, cell with vacuum): 4.7 min on 16 vCPUs (AMD EPYC).", "Together these used 16 vCPU-hours and 7 s of an H100.", "These runs were for 4 cuts of its faces together."]}}